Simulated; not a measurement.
{"formula": "Fr2PoBr6", "space_group": "Fm-3m", "property": "orbital make-up of the electronic states", "method": {"name": "r²SCAN+rVV10, with Löwdin's projections of the states", "program": "our DFT code", "known_error": "In our tests on 61 crystals, our DFT code and VASP agreed within 0.05 eV on a centre and 1 point on a share nine times in ten, but another choice of orbitals often changes a share by 10 to 60% of itself, and typically moves a centre by 0.1 eV, or by 0.3 for an early metal's d and 0.7 for a metal's p."}, "notes": ["Our DFT code projects the states on free atoms' orbitals, made orthogonal by Löwdin's method, and our own script averages over energy, so counts and shares are approximate.", "A shell's centre is the mean energy of the middle 80% of its filled states, over all its element's atoms, and its marks are the means around their 10% and 90% points. Its count includes its share of the bonds, so a formally empty shell has one too.", "Energies are from the valence-band top, and states are counted down to −17 eV. A shell may have gaps between its marks, so its centre is a mean and needn't be a level. Weight in a distant band can pull a mark far out, and the centre too.", "The shares of the highest filled and the lowest empty state are means over any states that are degenerate with them. Those within 0.3 eV can differ, since a flatter band nearby can outweigh that state.", "The rest of the states lies in shells that aren't named, such as most elements' outer s, or in no orbital, as between the atoms. Most metals' empty p shells aren't projected on, so their neighbours' counts and shares take in part of that weight.", "These states are calculated without spin–orbit coupling, which would split Br 4p and Po 6p.", "The remaining notes are on the crystal's structure and ground state.", "Nearly all the compounds of Fr and Po from which the hull is built are copies of like elements' compounds, so a missing competing phase is likelier than usual.", "Without spin–orbit coupling, the gap in r²SCAN+rVV10 of a compound of Pb, Bi or Po can be far wider than the real one, as it is in PbTe and Bi₂Te₃.", "With spin–orbit coupling a gap in r²SCAN+rVV10 is usually too narrow, so it needn't be nearer the real one than the gap without."], "structure": {"cell": {"a": 11.044}, "sites": [["Fr", "8c", 0.25, 0.25, 0.25], ["Po", "4a", 0, 0, 0], ["Br", "24e", 0.251, 0, 0]], "relaxed_in": "r²SCAN+rVV10", "starting_structure": "a guess, made by putting other elements into another crystal's structure, with its cell estimated from like compounds, by learned potentials and a fit to DFT's volumes"}, "values": {"filled_shells": {"Po 6p": {"electrons_per_atom": 2.7, "centre_eV": null, "lower_mark_eV": null, "upper_mark_eV": -3.5}, "Br 4p": {"electrons_per_atom": 5.5, "centre_eV": -1.15, "lower_mark_eV": -3.1, "upper_mark_eV": -0.3}}, "shares_within_0.3_eV_of_the_valence_band_top_percent": {"Br 4p": 94, "the rest": 6}, "shares_within_0.3_eV_of_the_conduction_band_bottom_percent": {"Po 6p": 54, "Br 4p": 37, "the rest": 8}, "shares_of_the_highest_filled_state_percent": {"Br 4p": 89, "the rest": 11}, "shares_of_the_lowest_empty_state_percent": {"Po 6p": 56, "Br 4p": 35, "the rest": 9}}, "ground_state": {"method": "r²SCAN+rVV10", "program": "our DFT code", "energy_above_hull_meV_per_atom": 0, "magnetic_order": "none"}, "notes_on_the_results": {"notes": ["Part of Po 6p lies far down, among the s bands, which pull its lower mark down to −11.7 eV, and can pull its centre too, which comes out at −4.31 eV, so neither is given as a value."]}, "run_times": {"this_property": ["Our DFT code, r²SCAN+rVV10 single point with density of states (9 atoms, 4×4×4 k-mesh, 9×9×9 k-mesh for the density of states): 16 s on 16 vCPUs (Intel Xeon)."]}}